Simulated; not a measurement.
{"formula": "Cs2Cu3HfF12", "space_group": "R-3m", "property": "band gap", "method": {"name": "HSE06, without phonons or spin–orbit coupling, but for the values that name the coupling", "program": "dft", "known_error": "In our tests on 44 magnetic insulators of 3d metals, HSE06 missed the measured gap, mostly an edge of absorption, by 0.7 eV on average, and was usually too wide."}, "notes": ["Excitations within a partly filled d shell can absorb light far below this gap.", "That is with the moments along c, and is only an estimate, since a magnet's band edges may be other states in the two methods.", "Coordinates of k are in the reciprocal axes of the conventional cell.", "The remaining notes are on the crystal's structure and ground state.", "r²SCAN can choose the wrong magnetic order, or give one to a crystal that really has none."], "caution": "The crystal's structure or ground state is in some doubt; see the notes after the results.", "values": {"band_gap_eV": 4.72, "gap_type": "direct", "valence_top_at": "zone-boundary point k = (0, 0, 1.5)", "conduction_bottom_at": "zone-boundary point k = (0, 0, 1.5)", "least_direct_gap_eV": 4.72, "band_gap_with_spin_orbit_eV": 4.71, "sizes_of_the_largest_moments_within_atomic_spheres_μB": {"Cu": 0.82}}, "structure": {"cell": {"a": 7.13, "c": 20.55}, "sites": [["Cs", "6c", 0, 0, 0.3955], ["Cu", "9d", 0.5, 0, 0.5], ["Hf", "3a", 0, 0, 0], ["F", "18h", 0.1299, 0.8701, 0.1806], ["F", "18h", 0.1348, 0.8652, 0.9458]], "relaxed_in": "r²SCAN", "starting_structure": "a calculated one from the Materials Cloud three-dimensional crystals database, as copied in the data set Massive Atomic Diversity"}, "ground_state": {"method": "r²SCAN", "program": "dft", "energy_above_hull_meV_per_atom": 1, "band_gap_eV": 1.29, "band_gap_with_spin_orbit_eV": 1.28, "magnetic_order": "ferrimagnetic", "kind_of_order_is_decided_in_this_method": false}, "notes_on_the_results": {"notes": ["Both edges belong to the minority spin.", "The gap with spin–orbit coupling is HSE06's, less the 0.01 eV that the coupling takes from the gap in r²SCAN on this structure.", "The remaining notes are on the crystal's structure and ground state.", "The magnetic order is undecided, since the lowest states are too close to rank with confidence.", "The gap depends on the order: in r²SCAN and on the same k-points, another state, with opposed spins and no net moment, has a gap that is 0.17 eV wider.", "A non-collinear magnetic order, of which none was calculated, is likely to be lower.", "In its magnetic order, a distortion shifts atoms by up to 0.02 Å, which is averaged out in the structure that is given."]}, "run_times": {"this_property": ["HSE06 single point with band energies (18 atoms, 3×3×3 k-mesh, bands at 5 k-points, spin-polarised): 81 s on 16 vCPUs (AMD EPYC)."]}}